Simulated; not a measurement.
{"step": "SiF3I* → SiF2I* + F*", "face": "IrSi(011)", "about": "Part of a network of reactions for the thermal atomic layer deposition of IrSi on itself. The slab was cut from the crystal at rev-vdW-DF2's lattice (a = 5.556, b = 3.295, c = 6.265 Å), and is 7.4 Å thick, with its lowest 50% of atoms held and Si outermost. In rev-vdW-DF2 it had the lowest surface energy, by only 1 to 3%, of 38 endings of 9 low-index faces that aren't polar, each in its smallest cell, at chemical potentials midway between those of the film's equilibria with its two neighbouring solids. In rev-vdW-DF2's tests of this slab with Cl, CO and an adatom, a finer k-mesh than the energies' moved an energy of adsorption by up to 0.03 eV (1.6%), and more held layers by 0.07 eV (4.1%), where the percentages are of those energies' mean size.", "method": "Plane-wave PAW DFT in our DFT code. rev-vdW-DF2 made the structures and vibrations, from starts that learned potentials proposed, and r²SCAN+rVV10, optB88-vdW and RPBE are single points on those structures. optB88-vdW is close kin to rev-vdW-DF2, so their agreement shows little, and RPBE has no dispersion, so it binds large fragments too weakly. A star marks what is adsorbed. Each fragment is alone in its cell on a clean face, where a film that grows is crowded and rough. Energies are electronic, with no zero-point energy unless they say so. The slab is Ir48Si48, with its lowest 48 atoms held, in a cell of 1.57 nm² by 25 Å, with a dipole correction. Its k-mesh is 2×2 shifted for structures and 2×2 shifted for energies, which are extrapolated from a Gaussian smearing of 0.2 eV. Each energy had a search for lower electronic states. rev-vdW-DF2's also tested for a magnet, and the other methods have spin only where it found one. Wavenumbers are with the slab held still, so by the reduced mass the stretch of a bond to one of its atoms is too low, by up to about half where that atom is much the lighter. Reactants and products are each at their lowest found, and apart, from runs that aren't among those timed here. For a metal complex that any cycle doses, a whole silane, H2, O2, O3 and N2O, that is only among the forms in which it lands from the gas. Free molecules and solids were relaxed in rev-vdW-DF2 too, in cells and meshes of their own, and each method has one cutoff for them and the slab. Atoms count as bonded within 1.22 times the sum of their covalent radii plus 0.1 Å, and hollows of different stacking aren't told apart.", "search": "The learned potential PET-MAD began 36 scans and 80 guesses with the bonds half made, and refined the lowest, which it also tried at 24 other places. Another learned potential climbed from 32 copies of the lowest tops. DFT tried 1 of the lowest paths, and a lower one may exist. Moves between sites and conformers are taken to be faster than the step. One calculator jumped between all these structures, which is the likely cause of any warning on its trajectory's energy.", "known_errors": ["Against 15 barriers of small molecules on Ru, Rh, Ir and NiAl, derived from measurements (three are those of functionals that match molecular beams, one of them RPBE), the mean absolute error was 0.41 eV (46% of the mean size) in rev-vdW-DF2, 0.50 (55%) in r²SCAN+rVV10, 0.35 (39%) in optB88-vdW and 0.16 (18%) in RPBE. On average rev-vdW-DF2 put the 7 from the gas 0.56 eV (77%) too low, the 5 splittings on the surface 0.29 eV (31%) too low and the 3 recombinations 0.28 eV (22%) too high. In rev-vdW-DF2, 29 differences between them of over 0.2 eV (0.87 on average) were 58% off, and 86% had the right sign. So rev-vdW-DF2 missed our pass mark (0.2 eV and 25%, with differences under 50% off and 85% right in sign). RPBE met it. Trends between faces are barely tested. No measured case had a halogen, a precursor or a large ligand, or was on Mo or a silicide.", "A random 162 steps were searched again on PET-MAD alone, about three times as hard and from another seed. In rev-vdW-DF2 its top was over 0.1 eV lower (about 14% of a typical barrier) in 24, and that much higher in 11. Only 10 of the lower ones were converged saddles that lead to the products, and those were at most 0.5 eV lower.", "As a test of the program alone, VASP made r²SCAN+rVV10 single points on the same structures for 1099 steps of smaller fragments without spin. Its barriers differed from our DFT code's by a mean 0.004 eV (0.6% of their mean size), and by at most 0.03."], "outcome": "On the lowest proposed path DFT couldn't converge this step's saddle, so the barrier is only an estimate, which may be too high or too low. The top is no stationary point: DFT relaxed it with its reacting coordinates held where PET-MAD's path was highest, and with springs on any other bond within the adsorbate that was about to part. Its distances from the slab were held too, as a first relaxation slid away from that point or was otherwise unsound. ", "reaction_energy_eV": {"rev-vdW-DF2": -1.59, "r²SCAN+rVV10": -1.81, "optB88-vdW": -1.5, "RPBE": -1.36, "range": "0.45 eV, 29% of their mean size (0.31 eV without RPBE)", "signs": "agree"}, "in_rev-vdW-DF2": {"apart": {"SiF3I*": "no bond to the slab", "F*": "F to 1 Si", "SiF2I*": "Si to 1 Ir; I to 1 Si"}, "at_the_top": {"bonds_to_the_slab_Å": {"F1–Si(s)": [2.23], "I5–Si(s)": [2.85]}, "own_bonds_Å": {"F1–Si2": 1.62, "Si2–F3": 1.59, "Si2–F4": 1.6, "Si2–I5": 2.51}, "bader_charge_e": -0.13, "bader_charges_e": {"F1": -0.89, "Si2": 2.79, "F3": -0.87, "F4": -0.84, "I5": -0.33}, "work_function_eV": {"clean": 4.95, "with_it": 4.82}, "largest_move_of_a_slab_atom_Å": 0.11, "wavenumbers_cm-1": "115i 14i 28 35 59 77 120 148 191 229 353 415 724 846 909", "structure_Å": "F1 0.00 0.00 2.14; Si2 0.30 1.53 2.58; F3 -0.77 2.63 2.17; F4 0.01 1.36 4.14; I5 2.71 2.17 2.85; Si(s) 0.28 -0.46 -0.02; Si(s) 2.85 2.14 0.01"}}, "notes": ["SiF3I* is taken as it lands from the gas, with no full bond from its Si to the slab. A form with one may be much lower, and may be the one in which it lands on another face.", "Past the top further bonds part, to give SiF2* + F* + I*, so the path doesn't end at the equation's products, and any backward rate follows only from detailed balance.", "In RPBE the reactant lies above the free molecule at this structure, so that method's rates here mean little."], "run_times": ["a search for a fragment's poses with the learned potential PET-MAD (101 atoms): 560 s on 16 vCPUs (Intel Xeon).", "a search for a step's saddles with the learned potential PET-MAD (101 atoms): 6,277 s on 16 vCPUs (Intel Xeon).", "rev-vdW-DF2 search for a saddle and its ends in our DFT code, with the learned potential PET-MAD choosing the steps, 2 runs (101 atoms): 976 to 4,297 s each on 16 vCPUs (AMD EPYC).", "rev-vdW-DF2 relaxation of a slab in our DFT code (96 atoms): 55 s on 16 vCPUs (AMD EPYC).", "rev-vdW-DF2 single point on a slab in our DFT code, with a search for lower electronic states, 3 runs (96 to 101 atoms): 29 to 854 s each on 16 vCPUs (AMD EPYC, Intel Xeon).", "r²SCAN+rVV10 single point on a slab in our DFT code, with a search for lower electronic states, 2 runs (96 to 101 atoms): 116 to 247 s each on 16 vCPUs (AMD EPYC).", "optB88-vdW single point on a slab in our DFT code, with a search for lower electronic states, 2 runs (96 to 101 atoms): 31 to 89 s each on 16 vCPUs (AMD EPYC, Intel Xeon).", "RPBE single point on a slab in our DFT code, with a search for lower electronic states, 2 runs (96 to 101 atoms): 21 to 31 s each on 16 vCPUs (AMD EPYC).", "searches for saddles and their ends with a learned potential, and not DFT (101 atoms): 13 s on one shared H100.", "rev-vdW-DF2 relaxation of a held top in our DFT code, with the learned potential PET-MAD choosing the steps (101 atoms): 358 s on 16 vCPUs (Intel Xeon).", "rev-vdW-DF2 force constants of an adsorbate by finite differences in our DFT code (101 atoms): 611 s on 16 vCPUs (AMD EPYC)."]}